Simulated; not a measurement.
{"formula": "Ta4Mo3", "space_group": "I4/mmm", "property": "electric field gradients and quadrupole couplings", "method": {"name": "r²SCAN", "program": "dft", "known_error": "In our tests on 74 crystals, 83 quadrupole couplings of various elements lay typically 10% from the measured ones, and within 25% four times in five, though small ones can be far off."}, "notes": ["The gradients are for atoms at rest. Vzz is the tensor's principal value of largest size. A coupling is the size of eQVzz/h, for the isotope's tabulated quadrupole moment Q (Stone, IAEA, INDC(NDS)-0833, 2021). A site's number counts its element's sites in the structure's order.", "Spin–orbit coupling is left out, which can move the gradients at and beside Ta. In our tests it moved some heavy elements' by next to nothing, and Bi's in Bi₂Se₃ by over half."], "caution": "Some of these results are doubtful; see the notes after them.", "values": {"sites": {"Ta1": {"Vzz_1e21_V_per_m2": 2.33, "asymmetry": 0.0, "isotope": "181Ta", "quadrupole_coupling_size_MHz": 179, "highest_NQR_line_MHz": 38.3}, "Ta2": {"Vzz_1e21_V_per_m2": -1.57, "asymmetry": 0.0, "isotope": "181Ta", "quadrupole_coupling_size_MHz": 120, "highest_NQR_line_MHz": 25.7}, "Mo1": {"Vzz_1e21_V_per_m2": -0.08, "asymmetry": 0.0, "Vzz_axis": "along c", "isotope": "95Mo", "quadrupole_coupling_size_MHz": 0.042, "highest_NQR_line_MHz": 0.013}, "Mo2": {"Vzz_1e21_V_per_m2": 0.32, "asymmetry": 0.0, "Vzz_axis": "along c", "isotope": "95Mo", "quadrupole_coupling_size_MHz": 0.169, "highest_NQR_line_MHz": 0.051}}}, "structure": {"cell": {"a": 3.227, "c": 22.613}, "sites": [["Ta", "4e", 0, 0, 0.289], ["Ta", "4e", 0, 0, 0.4293], ["Mo", "2a", 0, 0, 0], ["Mo", "4e", 0, 0, 0.1424]], "relaxed_in": "r²SCAN", "starting_structure": "a calculated one from the Alexandria database"}, "ground_state": {"method": "r²SCAN", "program": "dft", "energy_above_hull_meV_per_atom": 3, "magnetic_order": "none"}, "notes_on_the_results": {"notes": ["At Mo1, a coarser mesh of k-points changes the gradient by 8%.", "At Mo2, a coarser mesh of k-points changes the gradient by 6%.", "By Löwdin's projections, Mo1's d orbitals hold 5.42 electrons, and dxy + dx²−y² − (dxz + dyz)/2 − dz² is 0.00, with z along the axis of Vzz; Mo2's d orbitals hold 5.43 electrons, and dxy + dx²−y² − (dxz + dyz)/2 − dz² is +0.02, with z along the axis of Vzz. These counts move charge from anions to cations, so they compare only between sites with like neighbours, and to about 0.03 electron. A positive imbalance makes Vzz more positive, but uneven p orbitals, which aren't counted, often outweigh it.", "At Ta1 and Ta2, a coarser mesh of k-points may change the gradient by up to a quarter, or by 0.04 × 10²¹ V/m² where it is small."]}, "run_times": {"this_property": ["r²SCAN single point with electric field gradients (7 atoms, 3,125 k-points): 9 s on 16 vCPUs (AMD EPYC).", "r²SCAN single point with electric field gradients (7 atoms, 1,600 k-points): 18 s on 4 vCPUs (AMD EPYC).", "r²SCAN single point (7 atoms, 675 k-points): 13 s on 4 vCPUs (AMD EPYC).", "Together these used 4.5 vCPU-minutes."]}}